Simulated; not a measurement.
{"formula": "Y5IrS4", "space_group": "I4/mmm", "property": "electric field gradients and quadrupole couplings", "method": {"name": "r²SCAN", "program": "dft", "known_error": "These runs use's own PAW data, which differ from the ground state's."}, "notes": ["The gradients are for atoms at rest. Vzz is the tensor's principal value of largest size. A coupling is the size of eQVzz/h, for the isotope's tabulated quadrupole moment Q (Stone, IAEA, INDC(NDS)-0833, 2021). A site's number counts its element's sites in the structure's order.", "Spin–orbit coupling is left out, which can move the gradients at and beside Ir. In our tests it moved some heavy elements' by next to nothing, and Bi's in Bi₂Se₃ by over half."], "caution": "Some of these results are doubtful; see the notes after them.", "values": {"sites": {"Y1": {"Vzz_1e21_V_per_m2": 9.75, "asymmetry": 0.0}, "Y2": {"Vzz_1e21_V_per_m2": -1.42, "asymmetry": 0.0}, "Y3": {"Vzz_1e21_V_per_m2": -1.2, "asymmetry": 0.0}, "Ir": {"Vzz_1e21_V_per_m2": 13.5, "asymmetry": 0.0, "Vzz_axis": "along c (towards a neighbouring Y)", "isotope": "191Ir", "quadrupole_coupling_size_MHz": 267, "highest_NQR_line_MHz": 133}, "S1": {"Vzz_1e21_V_per_m2": -0.85, "asymmetry": 0.0, "isotope": "33S", "quadrupole_coupling_size_MHz": 1.43, "highest_NQR_line_MHz": 0.714}, "S2": {"Vzz_1e21_V_per_m2": 0.08, "asymmetry": 0.0, "isotope": "33S", "quadrupole_coupling_size_MHz": 0.134, "highest_NQR_line_MHz": 0.067}}}, "structure": {"cell": {"a": 3.939, "c": 28.127}, "sites": [["Y", "2a", 0, 0, 0], ["Y", "4e", 0, 0, 0.2039], ["Y", "4e", 0, 0, 0.4032], ["Ir", "2b", 0, 0, 0.5], ["S", "4e", 0, 0, 0.1049], ["S", "4e", 0, 0, 0.3027]], "relaxed_in": "r²SCAN", "starting_structure": "a calculated one from the Alexandria database"}, "ground_state": {"method": "r²SCAN", "program": "dft", "energy_above_hull_meV_per_atom": 44, "magnetic_order": "none"}, "notes_on_the_results": {"notes": ["At Ir, a coarser mesh of k-points changes the gradient by 9%.", "By Löwdin's projections in the DFT code, Ir's d orbitals hold 8.25 electrons, and dxy + dx²−y² − (dxz + dyz)/2 − dz² is +0.08, with z along the axis of Vzz. These counts move charge from anions to cations, so they compare only between sites with like neighbours, and to about 0.03 electron. A positive imbalance makes Vzz more positive, but uneven p orbitals, which aren't counted, often outweigh it.", "The gradient at Ir is less sure than the known error says.", "At Y1, Y2, Y3, S1 and S2, a coarser mesh of k-points may change the gradient by up to a quarter, or by 0.04 × 10²¹ V/m² where it is small."]}, "run_times": {"this_property": ["r²SCAN single point with electric field gradients (10 atoms, 2,048 k-points): 1.7 min on 4 vCPUs (Intel Xeon).", "r²SCAN single point with electric field gradients on a coarser k-mesh as a check (10 atoms, 1,024 k-points): 29 s on 4 vCPUs (Intel Xeon).", "r²SCAN single point (10 atoms, 400 k-points): 20 s on 4 vCPUs (AMD EPYC).", "Together these used 9.9 vCPU-minutes."]}}